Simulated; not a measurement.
{"formula": "SrTiO3", "space_group": "Pm-3m", "property": "surface energy and band edges", "of": {"face": "(2 1 0)", "termination": "half a plane of SrO, with TiO2 at 0.87 Å beneath it as cut"}, "method": {"name": "r²SCAN on a slab, with HSE06 for the band edges that are marked so", "program": "dft", "known_error": "In our tests on ten faces, ionisation energies were on average 0.4 eV off in HSE06 and 0.8 in r²SCAN, and up to 1.1 and 1.7 too low (MgO), and seven faces' affinities 0.3 and 0.4 eV off on average, and up to 0.9 and 1.2; the surface energy is untested."}, "notes": ["The cut leaves half of one plane on each side, and a face that ends in a whole plane can have very different values.", "The cut breaks 29.3 Sr–O (2.76 Å) and 8.8 Ti–O (1.95 Å) bonds per nm², for the two new faces together.", "The slab is bare and stoichiometric. A learned potential (PET-OMat) chose its cut and starting positions, from which r²SCAN relaxed it, with its middle held. A reconstruction may have been missed.", "The remaining notes are on the crystal's structure and ground state.", "The gap in r²SCAN is typically 20 to 30% too narrow, by our tests."], "caution": "Some of these results are doubtful; see the notes after them.", "values": {"surface_energy_J_per_m2": 1.32, "ionisation_energy_eV": 5.85, "electron_affinity_eV": 3.59, "ionisation_energy_hse06_eV": 6.57, "electron_affinity_hse06_eV": 3.23, "gap_at_face_eV": 2.26, "tensile_surface_stress_averaged_over_directions_N_per_m": 0.0, "outer_atoms_move_out_from_slab_middle_A": {"Sr": -0.12, "O": -0.11}}, "measured": ["Measured on SrTiO3 (Pm-3m): electron affinity 3.9 eV.", "Measured on SrTiO3 (perovskite, Pm-3m): electron affinity 4.1 eV (single crystal).", "Measured on SrTiO3 (cubic perovskite, Pm-3m): ionisation energy 7.5 eV ((001) face, photoelectron spectroscopy)."], "structure": {"cell": {"a": 3.907}, "sites": [["Sr", "1a", 0, 0, 0], ["Ti", "1b", 0.5, 0.5, 0.5], ["O", "3c", 0, 0.5, 0.5]], "relaxed_in": "r²SCAN", "starting_structure": "a measured one from the Crystallography Open Database", "slab": {"atoms": 90, "thickness_A": 15.7, "surface_cell": {"a": 7.81, "b": 8.74, "gamma": 90.0}}}, "ground_state": {"method": "r²SCAN", "program": "dft", "energy_above_hull_meV_per_atom": 0, "magnetic_order": "none"}, "notes_on_the_results": {"notes": ["Relaxing moves O atoms by up to 1.8 Å, so the values are of a face that has rearranged, and may no longer end as it was cut."]}, "run_times": {"this_property": ["The learned potential PET-OMat, first guess at the structure, which DFT may not use (5 atoms): 10 s on 4 vCPUs (AMD EPYC).", "The learned potential PET-OMat, screening and relaxations of candidate slabs, 3 runs (at most 128 atoms): from 1.7 min (1 face) to 3.1 min (7 faces) on 16 vCPUs, summing to 6.6 min.", "r²SCAN single point, 12 runs: from 2 s (5 atoms, 216 k-points) to 3.7 min (40 atoms, 18 k-points, cell with vacuum) on 4 vCPUs, summing to 10 min.", "r²SCAN single point, 5 runs (cell with vacuum): from 16 s (60 atoms, 4 k-points) to 4.2 min (90 atoms, 9 k-points) on 16 vCPUs, summing to 6.2 min.", "r²SCAN relaxation in a fixed cell (20 atoms, 25 k-points, cell with vacuum, 5 steps): 31 s on 4 vCPUs (AMD EPYC).", "r²SCAN relaxation in a fixed cell, 7 runs (cell with vacuum): from 24 s (30 atoms, 25 k-points, 5 steps) to 23 min (90 atoms, 6 k-points, 10 steps) on 16 vCPUs, summing to 43 min.", "r²SCAN single point with band energies, 4 runs (cell with vacuum): from 44 s (30 atoms, 36 k-points, bands at 23 k-points) to 9.0 min (90 atoms, 9 k-points, bands at 16 k-points) on 16 vCPUs, summing to 16 min.", "r²SCAN single point with band energies, 2 runs (5 atoms, bands at 1 k-point): 4 s (128 k-points) and 4 s (108 k-points) on 4 vCPUs (Intel Xeon).", "HSE06 single point, 5 runs: from 3 s (5 atoms, 128 k-points) to 70 min (60 atoms, 4 k-points, cell with vacuum) on 16 vCPUs, summing to 83 min.", "Together these used 42 vCPU-hours.", "These runs were for 4 cuts of its faces together."]}}